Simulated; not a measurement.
{"formula": "KTlCdCl6", "space_group": "P312", "property": "band gap", "method": {"name": "HSE06, without phonons or spin–orbit coupling, but for the values that name the coupling", "program": "dft", "known_error": "In our tests on 31 oxides and halides of Zn, Cd, Ga, In, Ge, Sn or Sb, HSE06's gap was nearly always narrower than the measured one, by 0.55 eV on average."}, "notes": ["HSE06's band edges were sought on its k-mesh, at points where the ground state's bands lie at or near their edges, and where its own levels pointed to a narrower gap. So a place that symmetry doesn't fix is usually taken from those bands, and is only rough.", "The change that spin–orbit coupling makes to the gap is from HSE06 made self-consistent with it.", "Coordinates of k are in the reciprocal axes of the conventional cell."], "values": {"band_gap_eV": 3.63, "gap_type": "indirect", "valence_top_at": "near k = (0.67, −0.33, 0.01)", "conduction_bottom_at": "Γ", "least_direct_gap_eV": 3.69, "least_direct_gap_at": "Γ", "band_gap_with_spin_orbit_eV": 3.61, "least_direct_gap_with_spin_orbit_eV": 3.67}, "structure": {"cell": {"a": 6.759, "c": 6.624}, "sites": [["K", "1a", 0, 0, 0], ["Tl", "1d", "1/3", "2/3", 0.5], ["Cd", "1f", "2/3", "1/3", 0.5], ["Cl", "6l", 0.0026, 0.3709, 0.273]], "relaxed_in": "r²SCAN+rVV10", "starting_structure": "a calculated one from the Alexandria database"}, "ground_state": {"method": "r²SCAN+rVV10", "program": "dft", "energy_above_hull_meV_per_atom": 5, "band_gap_eV": 2.8, "band_gap_with_spin_orbit_eV": 2.79, "magnetic_order": "none"}, "run_times": {"this_property": ["HSE06 single point with band energies, 2 runs (9 atoms): 10 s (3×3×3 k-mesh, bands at 1 k-point) and 39 s (4×4×4 k-mesh, bands at 5 k-points) on 16 vCPUs.", "HSE06+SOC single point with band energies (9 atoms, 3×3×3 k-mesh, bands at 1 k-point): 55 s on 16 vCPUs (AMD EPYC).", "Together these used 28 vCPU-minutes."]}}